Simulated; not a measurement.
{"formula": "MgNb2Ir3Sb3", "space_group": "Cc", "property": "Mössbauer parameters", "of": {"nucleus": "193Ir"}, "method": {"name": "r²SCAN", "program": "dft", "known_error": "These runs use's own PAW data, which differ from the ground state's."}, "notes": ["Spin–orbit coupling is left out, which can move the gradients at and beside Ir and Sb. In our tests it moved some heavy elements' by next to nothing, and Bi's in Bi₂Se₃ by over half.", "Where the asymmetry is near 1, the signs and Vzz's axis say little."], "caution": "The crystal's structure or ground state is in some doubt; see the notes after the results.", "structure": {"cell": {"a": 7.61, "b": 13.176, "c": 7.618, "beta": 109.52}, "sites": [["Mg", "4a", 0, 0.0856, 0], ["Nb", "4a", 0.0024, 0.2514, 0.505], ["Nb", "4a", 0.0046, 0.4169, 0.005], ["Ir", "4a", 0.3649, 0.407, 0.1148], ["Ir", "4a", 0.3722, 0.2408, 0.6367], ["Ir", "4a", 0.3953, 0.0833, 0.1361], ["Sb", "4a", 0.2417, 0.0776, 0.7562], ["Sb", "4a", 0.2506, 0.247, 0.2576], ["Sb", "4a", 0.2654, 0.4198, 0.7484]], "relaxed_in": "r²SCAN", "starting_structure": "a calculated one from the Open Quantum Materials Database"}, "values": {"sites": {"Ir1": {"isomer_shift_mm_per_s": 0.29, "quadrupole_splitting_mm_per_s": -1.19, "Vzz_1e21_V_per_m2": -6.84, "asymmetry": 0.89, "Vzz_axis": "towards a neighbouring Sb"}, "Ir2": {"isomer_shift_mm_per_s": 0.46, "quadrupole_splitting_mm_per_s": -0.67, "Vzz_1e21_V_per_m2": -3.9, "asymmetry": 0.83, "Vzz_axis": "at 62° to its shortest bond (to Nb)"}, "Ir3": {"isomer_shift_mm_per_s": 0.48, "quadrupole_splitting_mm_per_s": -0.47, "Vzz_1e21_V_per_m2": -3.02, "asymmetry": 0.14, "Vzz_axis": "along its bonds to Mg and Sb"}}, "mean_isomer_shift_mm_per_s": 0.41}, "ground_state": {"method": "r²SCAN", "program": "dft", "energy_above_hull_meV_per_atom": 0, "magnetic_order": "none"}, "notes_on_the_results": {"notes": ["The parameters are for atoms at rest. Velocities are for the γ ray of 73 keV. The splitting has the sign of eQVzz, for the ground level's tabulated quadrupole moment Q of +751 mb (Stone, IAEA, INDC(NDS)-0833, 2021). A site's number counts its element's sites in the structure's order.", "By Löwdin's projections in the DFT code, Ir1's d orbitals hold 8.24 electrons, and dxy + dx²−y² − (dxz + dyz)/2 − dz² is −0.17, with z along the axis of Vzz; Ir2's d orbitals hold 8.15 electrons, and dxy + dx²−y² − (dxz + dyz)/2 − dz² is −0.16, with z along the axis of Vzz; Ir3's d orbitals hold 8.15 electrons, and dxy + dx²−y² − (dxz + dyz)/2 − dz² is −0.16, with z along the axis of Vzz. These counts move charge from anions to cations, so they compare only between sites with like neighbours, and to about 0.03 electron. A positive imbalance makes Vzz more positive, but uneven p orbitals, which aren't counted, often outweigh it.", "The isomer shift is against Ir metal, from the density at the nucleus by a straight line that is fitted to the measured shifts of 7 sites. So few sites make the known error itself unsure, and five of them are complex ions, which we calculated in salts of our own choice.", "The remaining notes are on the crystal's structure and ground state.", "Without spin–orbit coupling, a narrow gap in r²SCAN of a compound of Sb, Te, Hg or Tl can be too wide as well as too narrow."]}, "run_times": {"this_property": ["r²SCAN single point with electric field gradients (18 atoms, 96 k-points): 33 s on 4 vCPUs (Intel Xeon).", "r²SCAN single point (18 atoms, 96 k-points): 33 s on 16 vCPUs (AMD EPYC).", "Together these used 11 vCPU-minutes."]}}